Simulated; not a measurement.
{"formula": "CoNi2", "space_group": "Pnma", "property": "orbital make-up of the electronic states", "method": {"name": "r²SCAN, with Löwdin's projections of the states", "program": "our DFT code", "known_error": "In our tests on 61 crystals, our DFT code and VASP agreed within 0.05 eV on a centre and 1 point on a share nine times in ten, but another choice of orbitals often changes a share by 10 to 60% of itself, and typically moves a centre by 0.1 eV, or by 0.3 for an early metal's d and 0.7 for a metal's p."}, "notes": ["Our DFT code projects the states on free atoms' orbitals, made orthogonal by Löwdin's method, and our own script averages over energy, so counts and shares are approximate.", "A shell's centre is the mean energy of the middle 80% of its filled states, over all its element's atoms, and its marks are the means around their 10% and 90% points. Its count includes its share of the bonds, so a formally empty shell has one too.", "Energies are from the Fermi level, and states are counted down to −12 eV. A shell may have gaps between its marks, so its centre is a mean and needn't be a level. Weight in a distant band can pull a mark far out, and the centre too.", "Densities of states are of both spins, and are converged to about 5%, except beside narrow peaks and in dips. Those at the Fermi level are averaged over about 0.1 eV, so beside a steep edge they take in its tail.", "The rest of the states lies in shells that aren't named, such as most elements' outer s, or in no orbital, as between the atoms. Most metals' empty p shells aren't projected on, so their neighbours' counts and shares take in part of that weight.", "The remaining notes are on the crystal's structure and ground state.", "r²SCAN puts the magnetic metals Cr, Fe and Co too low in energy beside many of their compounds, so one that has been made can seem unstable, most of all where that element is among its competing phases.", "r²SCAN can give a metal moments that are too large, or that the real one lacks, and can choose the wrong order."], "values": {"filled_shells": {"Co 3d": {"electrons_per_atom": 7.7, "centre_eV": -3.02, "lower_mark_eV": -5.1, "upper_mark_eV": -0.9}, "Ni 3d": {"electrons_per_atom": 8.8, "centre_eV": -2.43, "lower_mark_eV": -4.5, "upper_mark_eV": -0.9}}, "states_at_the_fermi_level_per_eV_per_atom": 0.65, "mean_states_per_eV_per_atom_in_ranges_from_the_fermi_level": {"−1.5 to 0 eV": 1.47, "−0.3 to 0 eV": 0.75, "0 to 0.3 eV": 0.92, "0 to 1.5 eV": 0.88}, "shares_at_the_fermi_level_percent": {"Ni 3d": 50, "Co 3d": 37, "the rest": 13}, "states_at_the_fermi_level_per_eV_per_atom_of_its_element": {"Co 3d": 0.72, "Ni 3d": 0.49}}, "structure": {"cell": {"a": 4.941, "b": 3.461, "c": 7.424}, "sites": [["Co", "4c", 0.1178, 0.25, 0.0784], ["Ni", "4c", 0.1205, 0.25, 0.4145], ["Ni", "4c", 0.1338, 0.25, 0.7497]], "relaxed_in": "r²SCAN", "starting_structure": "a calculated one from the Alexandria database"}, "ground_state": {"method": "r²SCAN", "program": "our DFT code", "energy_above_hull_meV_per_atom": 10, "magnetic_order": "ferromagnetic"}, "notes_on_the_results": {"notes": ["Within 1.5 eV of the Fermi level the density of states, per eV and atom and averaged over about 0.1 eV, is highest (3.28) at −1.35 eV. Within 1.5 eV of the Fermi level it is lowest (0.29) at +1.45 eV."]}, "run_times": {"this_property": ["Our DFT code, r²SCAN single point with density of states (12 atoms, 350 k-points, 2,223-point k-mesh for the density of states, spin-polarised): 1.8 min on 16 vCPUs (Intel Xeon)."]}}